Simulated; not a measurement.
{"formula": "LiSnRuO4", "space_group": "Imma", "property": "plasma frequency and Fermi velocity", "method": {"name": "r²SCAN", "program": "The DFT code and BoltzTraP2 26.3.1", "known_error": "In our tests on 28 metals, its plasma frequencies missed the measured ones by 13% in the median and were mostly too high, most of all in the magnets Fe and FeSn, at 1.7 and 2.6 times the measured."}, "notes": ["BoltzTraP2 interpolated the bands from 571 irreducible k-points. The sums over the Fermi surface are at 300 K, without spin–orbit coupling. The plasma frequency is Drude's, unscreened. All electrons are taken to have one mean free path λ, which isn't calculated. Correlations that make electrons heavier are left out.", "These are the figures of the magnetic order that is given, and can change much with that order.", "The remaining notes are on the crystal's structure and ground state.", "Without a U, r²SCAN can turn an insulating oxide or halide with moments into a metal.", "r²SCAN can give a metal moments that are too large, or that the real one lacks, and can choose the wrong order."], "caution": "Some of these results are doubtful; see the notes after them.", "structure": {"cell": {"a": 5.581, "b": 6.332, "c": 9.016}, "sites": [["Li", "4e", 0, 0.25, 0.6315], ["Sn", "4a", 0, 0, 0], ["Ru", "4c", 0.25, 0.25, 0.25], ["O", "8h", 0, 0.0103, 0.2289], ["O", "8i", 0.2426, 0.25, 0.018]], "relaxed_in": "r²SCAN", "starting_structure": "a calculated one from the Alexandria database"}, "values": {"plasma_frequency_eV": 2.42, "rms_fermi_velocity_1e5_m_per_s": 3.13, "resistivity_times_mean_free_path_1e-16_ohm_m2": 33.0, "lowest_plasma_frequency_eV": 0.54, "highest_plasma_frequency_eV": 4.1, "resistivity_times_mean_free_path_along_best_axis_1e-16_ohm_m2": 12.0, "resistivity_times_mean_free_path_along_worst_axis_1e-16_ohm_m2": 337, "spin_polarisation_of_current_percent": -17}, "ground_state": {"method": "r²SCAN", "program": "dft", "energy_above_hull_meV_per_atom": 71, "magnetic_order": "ferromagnetic", "kind_of_order_is_decided_in_this_method": false}, "notes_on_the_results": {"notes": ["The plasma frequency is 4.10 eV along a, 0.60 along c and 0.54 along b, with a root mean square of 2.42.", "The resistivity times λ is 12.0 × 10⁻¹⁶ Ω m² along a, 210 along c and 337 along b, with a harmonic mean of 33.0.", "The mean plasma frequency is 1.56 eV for the majority spin and 1.84 eV for the minority spin, which add in squares. In these sums the two spins have 0.04 and 0.22 states per eV and atom, with root-mean-square velocities of 4.94 and 2.61 × 10⁵ m/s. With one relaxation time, the current's spin polarisation is 17%, in favour of the minority spin.", "Its free electrons move almost only along one direction. Such a metal often opens a gap by a Peierls distortion, which needs a larger cell or less symmetry than the relaxation allows.", "The remaining notes are on the crystal's structure and ground state.", "The magnetic order is undecided, since the lowest states are too close to rank with confidence."]}, "run_times": {"this_property": ["r²SCAN single point with band energies, 5 runs (14 atoms, 576 k-points, spin-polarised): from 26 s (bands at 102 k-points) to 58 s (bands at 320 k-points) on 16 vCPUs (Intel Xeon), summing to 3.3 min.", "BoltzTraP2, band interpolation and Boltzmann transport, 3 runs (14 atoms, 7 bands): from 5 s (102 irreducible k-points) to 5 s (571 irreducible k-points) on 4 vCPUs (AMD EPYC), summing to 15 s.", "Together these used 54 vCPU-minutes."]}}